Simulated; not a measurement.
{"material": "amorphous B₅₁Si₄₉ oxynitride with 22% N", "family": "silicate glasses and oxynitrides", "design": {"base": "Si", "second": "B", "second_percent": 51, "third": null, "third_percent": 0, "fourth": null, "fourth_percent": 0, "nitrogen": 22}, "nominal_atomic_percent": {"B": 19.83, "N": 13.45, "O": 47.67, "Si": 19.05}, "method": "One cell of this glass, which learned potentials quenched from the melt and DFT then relaxed. One cell's values scatter about the glass's. Springs kept the hot anions from pairing. So fast a quench leaves more disorder than a real glass has, and the composition may really crystallise or unmix. VASP then calculated the cells in r²SCAN+rVV10 at one k-point, without spin. A cell counts as relaxed if no force is over 0.15 eV/Å. A learned potential proposes how the ions follow a strain or a field, and directions in which it slides are pinned. That can leave one cell's modulus a fifth too high. The moduli are Voigt's averages, an upper bound. Neighbours are counted within 1.32 times the cation's usual distance to its three nearest anions, and their means are over the cations. The mean bond length averages each kind of bond's median. The formation energy is from the elements' crystals and molecules, whose runs had their own cutoff and k-meshes, with no correction. The electrons' responses are plain r²SCAN's. The spectrum is of independent electrons on a finer mesh, with the empty bands raised by HSE06's shift. Tauc's line is fitted where α is 30,000 to 100,000 per cm, and no gap is given where it ends well below the cells' lowest transitions. The index is at 633 nm, from ε∞ in a finite field, with that spectrum's dispersion.", "check_against_measurements": {"summary": "Against measurements on dense films and bulk glasses of oxides and oxynitrides, this method's mean error, and its root-mean-square error in a change, were: density 1% low and 5% (45 cases); Young's modulus 18% low and 21% (29 cases); index 1% high and 3% (34 cases); dielectric constant κ 3% low and 37% (76 cases); Tauc gap 13% low and 23% (31 cases, and 1 with no value). Over amorphous materials of all sorts, they were 1% high and 2% for 50 bond lengths, and 1% high and 13% for 53 coordination numbers. No formation energy or thermal conductivity was compared.", "properties": {"density": {"bar": "met", "least_change_taken_as_resolved": "12%"}, "Young's modulus": {"bar": "missed, with an error in a change of 21% (23% among films), against a bar of 11% and 64% for predicting no change", "least_change_taken_as_resolved": "26%"}, "refractive index": {"bar": "missed, with an error in a change of 4.1% among films, against a bar of 3.5% and 19% for predicting no change", "least_change_taken_as_resolved": "7%"}, "dielectric constant κ": {"bar": "missed, with an error in a change of 37% (45% among films), against a bar of 15% and 90% for predicting no change", "least_change_taken_as_resolved": "57%"}, "Tauc gap": {"bar": "missed, with an error in a change of 23%, against a bar of 9% and 39% for predicting no change", "least_change_taken_as_resolved": "26%"}, "mean bond length": {"bar": "missed, with an error in a change of 2.7% among films, against a bar of 2% and 22% for predicting no change", "least_change_taken_as_resolved": "4%"}, "mean coordination number": {"bar": "missed, with an error in a change of 13% (15% among films), against a bar of 10% and 69% for predicting no change", "least_change_taken_as_resolved": "17%"}}}, "caution": "Some of these results are doubtful; see the notes after them.", "atoms_in_the_cell": {"B": 20, "N": 14, "O": 47, "Si": 19}, "density_g_per_cm3": 2.218, "youngs_modulus_gpa": 59.438, "mean_coordination": 3.41, "mean_bond_length_angstrom": 1.54, "formation_energy_ev_per_atom": -2.241, "static_dielectric_constant": 4.373, "refractive_index": 1.589, "tauc_gap_ev": 5.522, "bulk_modulus_gpa": 45.841, "shear_modulus_gpa": 23.148, "electronic_dielectric_constant": 2.483, "hse06_gap_between_levels_at_gamma_ev": 3.301, "failures": [], "structure_from_the_learned_potential": {"cubic_cell_side_angstrom": 10.831, "positions_angstrom": {"B": [[3.561, 7.836, 5.249], [6.549, 7.765, 1.049], [7.096, 8.805, 3.152], [2.207, 6.886, 0.211], [10.154, 2.884, 5.805], [1.809, 2.071, 1.333], [5.11, 9.664, 4.362], [3.791, 1.58, 6.413], [2.381, 9.867, 8.556], [9.47, 9.698, 6.643], [9.895, 9.419, 8.36], [6.069, 5.532, 4.948], [2.336, 2.881, 8.271], [3.942, 4.414, 4.228], [6.984, 1.212, 0.437], [6.883, 10.508, 9.418], [8.109, 1.807, 4.429], [3.311, 10.202, 6.081], [8.287, 5.067, 3.4], [6.51, 8.036, 5.598]], "N": [[8.836, 2.316, 5.401], [5.995, 6.675, 5.849], [4.024, 9.229, 5.221], [6.686, 6.805, 0.228], [2.798, 3.634, 9.41], [3.825, 5.008, 2.892], [2.79, 9.943, 7.32], [7.438, 1.54, 3.319], [9.798, 3.789, 6.895], [4.846, 5.299, 8.356], [0.879, 7.373, 10.692], [1.973, 9.806, 9.815], [2.884, 2.54, 6.995], [6.302, 8.794, 4.336]], "O": [[1.519, 1.106, 2.234], [7.029, 4.183, 7.016], [5.856, 0.138, 8.646], [7.278, 9.234, 9.307], [2.83, 2.932, 1.456], [0.441, 4.673, 10.472], [7.534, 0.527, 10.256], [8.593, 3.918, 2.685], [0.156, 9.961, 1.023], [3.201, 7.316, 4.049], [8.438, 8.929, 3.044], [10.097, 9.173, 9.638], [9.125, 9.894, 5.373], [1.468, 4.697, 6.633], [2.887, 3.628, 4.593], [9.246, 6.242, 10.51], [7.09, 5.228, 4.062], [5.11, 2.688, 2.572], [9.998, 8.56, 7.25], [5.16, 1.585, 6.613], [3.319, 0.673, 5.527], [4.999, 4.642, 5.052], [10.744, 6.026, 8.337], [10.715, 8.093, 4.043], [9.251, 6.022, 3.405], [6.0, 0.656, 1.214], [10.507, 10.611, 3.462], [6.393, 8.698, 1.937], [1.137, 5.873, 3.403], [5.147, 0.04, 3.639], [7.329, 4.622, 9.581], [4.638, 4.43, 0.326], [7.63, 1.818, 7.65], [9.766, 1.565, 1.833], [2.669, 7.011, 1.494], [2.969, 6.241, 10.101], [5.221, 7.897, 8.175], [7.673, 6.874, 8.491], [0.535, 2.659, 5.281], [0.971, 2.609, 8.528], [10.427, 6.101, 5.668], [5.63, 2.822, 8.892], [9.403, 10.575, 7.721], [7.077, 8.716, 6.645], [7.533, 2.425, 0.786], [3.445, 7.034, 6.387], [0.974, 2.2, 0.262]], "Si": [[8.455, 2.438, 2.093], [9.707, 9.337, 3.979], [7.742, 6.151, 9.965], [1.938, 3.356, 5.854], [3.846, 4.915, 9.772], [6.214, 4.285, 8.458], [2.667, 6.289, 2.931], [4.789, 6.649, 7.223], [10.635, 6.486, 4.116], [8.233, 3.104, 6.886], [1.198, 3.347, 9.987], [4.157, 3.78, 1.744], [10.797, 5.219, 6.963], [6.043, 1.576, 7.952], [6.807, 8.191, 8.174], [10.755, 6.147, 9.968], [0.654, 9.123, 10.516], [5.779, 1.208, 2.737], [0.078, 0.376, 2.031]]}}, "structure_relaxed_by_dft": {"cubic_cell_side_angstrom": 10.833, "positions_angstrom": {"B": [[3.557, 7.834, 5.276], [6.56, 7.741, 1.036], [7.105, 8.796, 3.155], [2.207, 6.885, 0.218], [10.146, 2.885, 5.789], [1.795, 2.096, 1.337], [5.105, 9.636, 4.352], [3.796, 1.574, 6.401], [2.408, 9.866, 8.555], [9.465, 9.706, 6.656], [9.896, 9.43, 8.385], [6.064, 5.54, 4.966], [2.337, 2.878, 8.256], [3.942, 4.404, 4.233], [6.995, 1.229, 0.429], [6.913, 10.515, 9.422], [8.088, 1.756, 4.438], [3.332, 10.211, 6.076], [8.286, 5.08, 3.417], [6.514, 8.039, 5.608]], "N": [[8.818, 2.327, 5.381], [5.988, 6.682, 5.861], [4.035, 9.218, 5.23], [6.655, 6.77, 0.213], [2.801, 3.615, 9.404], [3.825, 5.007, 2.9], [2.818, 9.971, 7.321], [7.418, 1.545, 3.309], [9.79, 3.809, 6.865], [4.842, 5.292, 8.36], [0.882, 7.374, 10.701], [1.975, 9.798, 9.806], [2.879, 2.521, 6.988], [6.304, 8.775, 4.332]], "O": [[1.508, 1.146, 2.256], [7.008, 4.2, 6.992], [5.891, 0.14, 8.634], [7.285, 9.229, 9.331], [2.785, 2.994, 1.445], [0.462, 4.673, 10.487], [7.555, 0.543, 10.254], [8.597, 3.93, 2.706], [0.181, 9.978, 1.035], [3.203, 7.291, 4.081], [8.446, 8.945, 3.05], [10.098, 9.178, 9.661], [9.128, 9.899, 5.382], [1.467, 4.683, 6.615], [2.889, 3.614, 4.596], [9.25, 6.232, 10.517], [7.086, 5.241, 4.07], [5.075, 2.667, 2.563], [10.066, 8.593, 7.256], [5.172, 1.584, 6.602], [3.329, 0.675, 5.501], [4.998, 4.639, 5.053], [10.753, 6.012, 8.347], [10.726, 8.108, 4.035], [9.252, 6.035, 3.425], [6.008, 0.664, 1.199], [10.505, 10.633, 3.473], [6.41, 8.664, 1.933], [1.137, 5.88, 3.398], [5.151, 0.016, 3.622], [7.346, 4.614, 9.558], [4.643, 4.413, 0.321], [7.641, 1.847, 7.64], [9.758, 1.577, 1.857], [2.678, 7.016, 1.501], [2.961, 6.22, 10.113], [5.228, 7.896, 8.198], [7.684, 6.874, 8.494], [0.522, 2.649, 5.259], [0.95, 2.634, 8.508], [10.446, 6.127, 5.674], [5.632, 2.817, 8.888], [9.331, 10.565, 7.751], [7.084, 8.72, 6.66], [7.534, 2.447, 0.787], [3.431, 7.035, 6.423], [0.971, 2.183, 0.246]], "Si": [[8.442, 2.454, 2.106], [9.717, 9.35, 3.982], [7.744, 6.144, 9.969], [1.925, 3.329, 5.843], [3.841, 4.9, 9.774], [6.213, 4.283, 8.45], [2.677, 6.294, 2.938], [4.785, 6.651, 7.241], [10.646, 6.499, 4.12], [8.228, 3.135, 6.861], [1.197, 3.34, 9.978], [4.145, 3.785, 1.746], [10.805, 5.224, 6.959], [6.057, 1.579, 7.94], [6.813, 8.192, 8.19], [10.765, 6.144, 9.981], [0.666, 9.128, 10.525], [5.768, 1.194, 2.727], [0.077, 0.394, 2.04]]}}, "notes_on_the_results": {"known_limit": "Over the 6 cells of amorphous B₅₁Si₄₉ oxynitride with 22% N, 9 of the 119 B atoms have only two neighbours. The learned potential's fast quench often leaves such atoms, so boron's coordination here, and the properties that depend on it, needn't be a real glass's."}, "run_times": ["melt and quench on the learned potential PET-MAD-S 1.6 (with VASP's single points, to correct its pressure), 6 runs (98 to 103 atoms): 6,085 to 7,356 s each on 4 vCPUs (AMD EPYC).", "r²SCAN+rVV10 relaxation in VASP, 6 runs (98 to 103 atoms): 308 to 884 s each on 16 vCPUs (AMD EPYC).", "r²SCAN response to a field in VASP, 4 runs (98 to 100 atoms): 749 to 1,493 s each on 16 vCPUs (AMD EPYC, Intel Xeon).", "r²SCAN+rVV10 force constants in VASP, 4 runs (98 to 100 atoms): 429 to 556 s each on 16 vCPUs (AMD EPYC, Intel Xeon).", "r²SCAN+rVV10 elastic constants in VASP, 6 runs (98 to 103 atoms): 616 to 1,135 s each on 16 vCPUs (AMD EPYC, Intel Xeon).", "HSE06 levels in VASP, 4 runs (98 to 100 atoms): 65 to 125 s each on 16 vCPUs (AMD EPYC, Intel Xeon).", "r²SCAN optical spectrum in VASP, 4 runs (98 to 100 atoms): 358 to 553 s each on 16 vCPUs (AMD EPYC, Intel Xeon)."]}